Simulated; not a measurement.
{"formula": "Sr2SnMoO6", "space_group": "P2_1/c", "property": "core-level binding energy in X-ray photoemission", "of": {"line": "O 1s"}, "method": {"name": "HSE06 without the valence electrons' spin–orbit coupling, with a core electron taken out of one atom in a supercell of 80 atoms, and the valence electrons relaxed (ΔSCF)", "program": "dft", "known_error": "In our tests without moments, this calculation in HSE06 missed 25 measured lines of B to Ti by 0.45 eV on average, mostly on the low side."}, "notes": ["The spins were started in the crystal's ferromagnetic order.", "Counted from the valence band's top, an energy tells as much of that top as of the atom's charge, and a spectrum that is counted from the Fermi level would lie higher.", "The remaining notes are on the crystal's structure and ground state.", "r²SCAN can choose the wrong magnetic order, or give one to a crystal that really has none."], "caution": "Some of these results are doubtful; see the notes after them.", "values": {"binding_energy_from_the_valence_band_top_eV": null, "range_over_the_sites_eV": 0.15, "counted_from": "the valence band's top"}, "structure": {"cell": {"a": 5.68, "b": 5.662, "c": 9.911, "beta": 124.86}, "sites": [["Sr", "4e", 0.2544, 0.0223, 0.7501], ["Sn", "2a", 0, 0, 0], ["Mo", "2d", 0.5, 0, 0.5], ["O", "4e", 0.1793, 0.0136, 0.2466], ["O", "4e", 0.2651, 0.7207, 0.037], ["O", "4e", 0.3166, 0.2264, 0.0352]], "relaxed_in": "r²SCAN", "starting_structure": "a calculated one from the Alexandria database"}, "ground_state": {"method": "r²SCAN", "program": "dft", "energy_above_hull_meV_per_atom": 83, "magnetic_order": "ferromagnetic", "kind_of_order_is_decided_in_this_method": false}, "notes_on_the_results": {"notes": ["The hole leaves the supercell charged, and the permittivity with which that is corrected for couldn't be calculated. So the energies are too low, by up to about 1.5 eV in a supercell of the usual size, and aren't counted as this crystal's values. The range over the sites needs no such correction.", "These are the figures that aren't counted. O1 528.39 eV, O2 528.54 eV and O3 528.54 eV. Their mean over the atoms is 528.49 eV. The same calculation in plain r²SCAN gives a mean of 529.92 eV. Part of that difference is the core's own, and alike in all of the element's crystals.", "The energies are the calculation's own, with no measured line to set their scale. With no permittivity, our script leaves out both of the DFT code's terms for the supercell's charge: the energy of its periodic images, and the alignment of the potential far from the hole. In the supercell, the DFT code's search for a lower state of the electrons was off. Satellites, vibrations and surfaces are left out.", "The remaining notes are on the crystal's structure and ground state.", "The magnetic order is undecided, since the lowest states are too close to rank with confidence.", "The gap depends on the order: in r²SCAN and on the same k-points, another state, with opposed spins and no net moment, has a gap of 0.39 eV.", "Without a U, the gap in r²SCAN of a compound with moments on an open d shell can be several times too narrow."]}, "run_times": {"this_property": ["HSE06 single point (20 atoms, 32 k-points, spin-polarised): 56 s on 16 vCPUs (AMD EPYC).", "HSE06 ΔSCF core-level binding energy from a ground state and a core-hole run, 3 runs (80 atoms, 2×2×2 k-mesh, spin-polarised): 62 to 86 min each on 32 vCPUs (Intel Xeon), summing to 3.6 h.", "r²SCAN single point (20 atoms, 32 k-points, spin-polarised): 26 s on 4 vCPUs (AMD EPYC).", "r²SCAN ΔSCF core-level binding energy from a ground state and a core-hole run, 3 runs (80 atoms, 2×2×2 k-mesh, spin-polarised): 3.4 to 4.3 min each on 16 vCPUs (AMD EPYC), summing to 12 min.", "Together these used 119 vCPU-hours."]}}